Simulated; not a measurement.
{"formula": "PbS", "space_group": "Fm-3m", "property": "a dopant's or impurity's charge states, levels and formation energy", "of": {"defect": "interstitial Cu"}, "series": ["Guests between the atoms in PbS (Fm-3m)", "Cu between the atoms in different crystals"], "results": {"r²SCAN+rVV10": {"method": {"name": "r²SCAN+rVV10 supercell at one k-point, searched from several starting structures in PBEsol, corrected for its size, and set against HSE06's band edges, with the energies of the states that are stable or nearly so from a larger supercell of 128 atoms at four k-points", "program": "VASP 6.6.1 for the supercells and the alignment of the band edges, and our DFT code for the host's permittivities, gap in HSE06 and competing phases, with our own scripts for the search, the relaxations and the size correction", "known_error": "As it's run here, against 10 measured levels of interstitials (all in Si or Ge), this method was 0.08 eV off on average, or 7% of the gap (18% at worst), where guessing mid-gap is 27% off. Any that it didn't find in the gap (2) count as at its edge. That passed our mark. For impurities of all sorts it missed our pass mark in Ge, since it lacked over a fifth of the levels and it often mistook the change from one guest to another: 29 levels were 24% of the gap off on average, and mostly too high. The tests of the method as it's run here weren't blind: the calculation, and our rules for which values count, were refined after results on those cases had been seen, though nothing was fitted to them. Formation energies were checked only for 8 interstitial 3d metals in Si, and were 0.43 eV (16%) from measured ones on average, and mostly too low.", "formation_energies": "They are VASP's, all shifted by under 0.01 eV, which is our DFT code's difference from it on single points at a charge of +1, each with its own elements. That is because VASP's PAW files here are lighter."}, "values": {"host_band_gap_in_HSE06_eV": 0.8, "stable_charges": [1, 0], "transition_levels": [{"charges": "+1/0", "rests_on": "a hydrogen-like model with r²SCAN's band mass", "above_valence_band_eV": 0.8, "below_conduction_band_eV": 0.0, "kind": "shallow donor"}], "formation_energy_with_fermi_level_at_valence_band_top_eV": {"+1": 0.56, "0": 1.37}, "formation_energy_with_fermi_level_in_mid_gap_eV": 0.97, "growth_for_these_energies": {"favours_the_defect": "most", "chemical_potentials_from_elements_at_0_K_eV": {"Cu": 0.0}, "in_equilibrium_with": ["elemental Cu"]}}, "bader_charges": {"method": "Bader's partition of r²SCAN+rVV10's density in our DFT code, on VASP's structures and spins, in units of e. They are usually much smaller than formal charges.", "by_the_cell's_charge": {"+1": {"guest": 0.43, "nearest_neighbours": [{"element": "Pb", "count": 4, "mean_charge": 1.03, "in_the_perfect_crystal": 1.06}, {"element": "S", "count": 4, "mean_charge": -1.03, "in_the_perfect_crystal": -1.06}]}}}, "second_code": {"method": "Our DFT code repeated the stable states in r²SCAN+rVV10 as single points on VASP's structures and spins, with its own PAW files and its own energies of the elements. It then searched each for a lower electronic state, with the spin free and the atoms held. The structures, the band edges, any change in a larger supercell and any hydrogen-like estimate are taken from the first calculation, so those aren't checked.", "formation_energy_from_the_elements_in_mid_gap": {"VASP_eV": 0.97, "dft_eV": 0.97, "difference_as_percent": -0.1}, "search_by_charge": {"+1": "It found no state more than 0.05 eV lower."}}}, "HSE06": {"method": {"name": "HSE06 supercell at one k-point, with the atoms relaxed from where r²SCAN+rVV10 left them after a search in PBEsol, and corrected for its size, with r²SCAN+rVV10's changes of energy in a larger supercell of 128 atoms at four k-points", "program": "Our DFT code, after the semilocal runs in VASP 6.6.1, with our own scripts for the search, the relaxations and the size correction", "known_error": "As it's run here, against 9 measured levels of interstitials (all in Si or Ge), this method was 0.13 eV off on average, or 12% of the gap (28% at worst), where guessing mid-gap is 26% off. Any that it didn't find in the gap (2) count as at its edge. That missed our pass mark, since it lacked over a fifth of the levels. It gave no value for 1 more. For impurities of all sorts it missed our pass mark in Ge, since it lacked over a fifth of the levels and it often mistook the change from one guest to another: 30 levels were 24% of the gap off on average, and mostly too high. The tests of the method as it's run here weren't blind: the calculation, and our rules for which values count, were refined after results on those cases had been seen, though nothing was fitted to them."}, "values": {"host_band_gap_eV": 0.8, "stable_charges": [1, 0], "transition_levels": [{"charges": "+1/0", "rests_on": "a hydrogen-like model with r²SCAN's band mass", "above_valence_band_eV": 0.8, "below_conduction_band_eV": 0.0, "kind": "shallow donor"}]}}, "DD-RSH-CAM": {"method": {"name": "DD-RSH-CAM supercell at one k-point, with the atoms relaxed from where r²SCAN+rVV10 left them after a search in PBEsol, and corrected for its size, with r²SCAN+rVV10's changes of energy in a larger supercell of 128 atoms at four k-points", "program": "Our DFT code, after the semilocal runs in VASP 6.6.1, with our own scripts for the search, the relaxations and the size correction", "known_error": "As it's run here, against 9 measured levels of interstitials (all in Si or Ge), this method was 0.23 eV off on average, or 20% of the gap (54% at worst), and mostly too high, where guessing mid-gap is 26% off. Any that it didn't find in the gap (2) count as at its edge. That missed our pass mark, since it lacked over a fifth of the levels. It gave no value for 1 more. For impurities of all sorts it missed our pass mark in Ge, since it lacked over a fifth of the levels and it often mistook the change from one guest to another: 30 levels were 23% of the gap off on average, and mostly too high. The tests of the method as it's run here weren't blind: the calculation, and our rules for which values count, were refined after results on those cases had been seen, though nothing was fitted to them."}, "values": {"host_band_gap_eV": 0.59, "stable_charges": [1, 0], "transition_levels": [{"charges": "+1/0", "rests_on": "a hydrogen-like model with r²SCAN's band mass", "above_valence_band_eV": 0.59, "below_conduction_band_eV": 0.0, "kind": "shallow donor"}]}}}, "agreement": "The functionals r²SCAN+rVV10, HSE06 and DD-RSH-CAM agree that this defect can turn positive (a donor level), and that it is stable at a charge of +1 and 0. A level counts here however deep it is, and needn't dope the crystal. The one level that can be compared is (+1/0): r²SCAN+rVV10, HSE06 and DD-RSH-CAM make it shallow by the same hydrogen-like model, and differ by under 1% of the gap. These results aren't independent: the hybrids start from r²SCAN+rVV10's structures and spins, or from each other's, and try no other charge, and r²SCAN+rVV10 takes HSE06's band edges.", "formation_energy_from_the_elements_in_mid_gap": {"about": "The guest comes from its element at 0 K, and any atom that it replaces returns to its own, so no compound limits their chemical potentials. The Fermi level is in the middle of HSE06's gap, and each method has its own lowest charge there. The elements have r²SCAN's structures and magnetic orders in each method, but for weak moments and moves worth under 0.05 eV, and any change that r²SCAN found in a larger supercell is added in each. Unless it's noted otherwise, the r²SCAN and rev-vdW-DF2 values are VASP's, shifted by our DFT code's difference from it on single points in r²SCAN. The HSE06 value comes from the same code and supercells as its levels, with no dispersion forces. The rev-vdW-DF2 value comes from single points in VASP on r²SCAN's structures and spins, at each charge within 0.5 eV of the lowest in r²SCAN. HSE06's and rev-vdW-DF2's formation energies haven't been checked against measurements.", "r²SCAN+rVV10": {"program": "VASP, shifted towards our DFT code", "charge": 1, "energy_eV": 0.97}, "HSE06": {"program": "our DFT code", "charge": 1, "energy_eV": 0.8, "by_charge_with_fermi_level_at_valence_band_top_eV": {"+1": 0.39}}, "rev-vdW-DF2": {"program": "VASP, shifted towards our DFT code", "charge": 1, "energy_eV": 1.02}, "agreement": {"on_the_sign": "they agree", "spread_eV": 0.22, "spread_as_percent_of_the_mean_size": 24}}, "explaining_quantities": {"about": "These are for the first supercell, and the charges that came out stable, except those whose energy is only an estimate. Each functional relaxes from the last one's structure, and stops once it's predicted to gain under 8 meV more (16 in r²SCAN, after its first step), so distances may be a few hundredths of an Å off its own minimum, or still the last one's. One k-point can split bonds that should be equal, by as much as 6% for a soft centre in a narrow gap, and so a splitting of that size doesn't show a real distortion. A guest's move off its site may be false too. Orbitals are Kohn–Sham ones at the supercell's one k-point, which misses the band edges, and count from that functional's own valence-band top with no correction for the cell's charge, so they aren't transition levels. The nearest atoms needn't all be bonded.", "host_band_edges_on_r²SCAN+rVV10's_structure_with_the_mean_potentials_aligned": {"r²SCAN+rVV10": {"valence_band_top_eV": 0.0, "conduction_band_bottom_eV": 0.6}, "HSE06": {"valence_band_top_eV": -0.15, "conduction_band_bottom_eV": 0.66}}, "host_static_permittivity_in_r²SCAN_principal_values": [217.1, 217.1, 217.1], "r²SCAN+rVV10": {"moments_and_shares": "within VASP's atomic spheres", "by_charge": {"+1": {"no_atom_moved_in_this_functional": true, "nearest_atoms_Å": {"S": [2.38, 2.38, 2.4, 2.45], "Pb": [2.81, 2.84, 2.85, 2.86]}, "largest_move_of_a_host_atom_Å": 0.3, "the_cell's_moment_μB": 0, "highest_filled_orbital": {"eV": -0.37, "percent_on_the_guest": 4}, "lowest_empty_orbital": {"eV": 0.85, "percent_on_the_guest": 3}}}}, "HSE06": {"moments_and_shares": "Hirshfeld's and Voronoi's, in our DFT code", "by_charge": {"+1": {"nearest_atoms_Å": {"S": [2.4, 2.4, 2.42, 2.46], "Pb": [2.82, 2.84, 2.85, 2.85]}, "largest_move_of_a_host_atom_Å": 0.3, "the_cell's_moment_μB": 0, "highest_filled_orbital": {"eV": -0.41, "percent_on_the_guest": 1}, "lowest_empty_orbital": {"eV": 1.09, "percent_on_the_guest": 2}}}}, "DD-RSH-CAM": {"moments_and_shares": "Hirshfeld's and Voronoi's, in our DFT code", "by_charge": {"+1": {"nearest_atoms_Å": {"S": [2.44, 2.44, 2.46, 2.5], "Pb": [2.83, 2.84, 2.85, 2.85]}, "largest_move_of_a_host_atom_Å": 0.31, "the_cell's_moment_μB": 0, "highest_filled_orbital": {"eV": -0.46, "percent_on_the_guest": 1}, "lowest_empty_orbital": {"eV": 0.89, "percent_on_the_guest": 2}}}}}, "structure": {"host": {"relaxed_in": "r²SCAN+rVV10", "relaxed_by": "our DFT code", "cell": {"a": 5.942}, "sites": [["Pb", "4a", 0, 0, 0], ["S", "4b", 0.5, 0.5, 0.5]], "starting_structure": "a measured one from the Crystallography Open Database"}, "defect_in_r²SCAN+rVV10": {"supercell_vectors_Å": [[8.913, 0.0, -8.913], [0.0, 8.913, -8.913], [8.913, 8.913, 0.0]], "the_16_nearest_atoms_from_the_guest_by_charge_Å": {"+1": [["S", -1.37, 1.3, 1.44], ["S", 1.44, 1.3, -1.37], ["S", -1.36, -1.42, -1.37], ["S", 1.42, -1.41, 1.42], ["Pb", -1.63, 1.6, -1.63], ["Pb", 1.67, 1.58, 1.67], ["Pb", -1.59, -1.69, 1.66], ["Pb", 1.67, -1.69, -1.59], ["Pb", -1.45, 4.39, 1.51], ["Pb", 1.52, 4.39, -1.45], ["Pb", -4.42, 1.43, 1.52], ["Pb", 1.53, 1.43, -4.43], ["Pb", -4.42, -1.54, -1.46], ["Pb", -1.45, -1.54, -4.42], ["Pb", -1.46, 1.43, 4.47], ["Pb", 4.47, 1.43, -1.46]]}}}, "notes": {"on all the methods": ["Charges from +3 to −1 were calculated, in a supercell of 54 atoms whose images lie 12.6 Å apart. There, at one mean-value k-point, away from Γ, VASP relaxed 31 defect structures with PBEsol, and then, with r²SCAN+rVV10, the best at each charge that the defect held. A relaxation stops, often at its first step in the second functional, once it is predicted to gain under 4 meV more in the first or 8 meV in the second (16 after its first step), and that gain is counted. One that runs out of steps may have up to 50 meV left. The size correction (after Kumagai and Oba) uses a static permittivity of over 200. Of the structures in PBEsol, 24 began from random places, at a charge of +1. An earlier best structure at each such charge was also relaxed further in PBEsol, towards a tolerance of 0.2 meV. Where PBEsol left other forms near the best there, the lowest few were relaxed in r²SCAN+rVV10 too. That stage found no clearly lower state that is counted.", "Only its likeliest places and some random ones were calculated, so a lower one may have been missed.", "A guest that takes a host atom's site, and leaves that atom between the others, can count as this defect too, but the search often misses such forms. The values aren't compared with those of the two as separate defects, which may cost less.", "Only the nearest neighbours are listed, so longer bonds may be left out.", "Every value leaves out spin–orbit coupling, which in r²SCAN+rVV10 narrows the host's gap by 0.48 eV (82%).", "The host was relaxed with its symmetry kept. On a coarser k-mesh that both codes took, VASP's gap with the supercell's PAW files differs from our DFT code's in HSE06 by +0.011 eV (+1.4%), and in DD-RSH-CAM by +0.051 eV (+8.7%). The conduction-band bottom is set by our DFT code's gap, so depths below it from VASP's cells would change by as much against VASP's own.", "DD-RSH-CAM's share of exact exchange comes from the electronic permittivity in r²SCAN, and wasn't made self-consistent. Fitted to the screening in the random-phase approximation on r²SCAN's bands, its inverse range is 1.22 Å⁻¹.", "Spin–orbit coupling closes the host's gap in r²SCAN, or nearly does, and may invert its bands, so that gap's change may understate how far the edges move.", "The search can still miss a lower structure. In 91 settled defects of a random sample, twelve further random starting structures at each charge that they held lowered the least energy at some Fermi level by over 0.1 eV in 11, in r²SCAN's first supercell. The median of those falls was 0.4 eV (17% of the gap), and the largest 1.9 eV. Counting unstable charges too, 27 of 424 states fell by over 0.1 eV. This record's search had one more round than was tested there, and how often that still misses a structure wasn't measured.", "To scale any error here, 0.1 eV is 12% of this crystal's gap in HSE06. The tests and other runs of ours that the methods' notes cite mostly used earlier builds of the programs."], "on r²SCAN+rVV10": ["Aligned by the mean electrostatic potential, HSE06's valence-band top lies 0.15 eV below r²SCAN+rVV10's, and its conduction-band bottom 0.06 eV above r²SCAN+rVV10's, whose gap is 0.60 eV with the supercell's settings. Unless it is said below, a deep level stays put while those edges move, so its depth changes by that edge's shift.", "With r²SCAN+rVV10, VASP also relaxed the states that are stable or nearly so in a larger supercell, of 128 atoms whose images lie 16.8 Å apart, and corrected them likewise. That changed their energies by 0.00 eV at +1. In that cell they and the perfect crystal were last relaxed with four k-points in place of one, which by itself changed their energies by up to 0.01 eV. The results include those changes, while the structures are the first cell's. Any other charge takes the change of the nearest one that was repeated. Counting from the valence-band top, the first cell alone gave (+1/0) shallow, under 0.01 eV from the conduction-band bottom by a hydrogen-like model.", "The level (+1/0) is shallow: no deeper state of its electron was found by a search that began in PBEsol, and a hydrogen-like model with a calculated band mass of 0.19 free-electron masses binds it by under 0.01 eV.", "At a charge of +1, it has 4 S at 2.38 to 2.45 Å and 4 Pb at 2.81 to 2.86 Å.", "Where Cu has a partly filled d or f shell, its levels are less sure, since r²SCAN misplaces such a shell.", "The chemical potentials rest on energies at 0 K in r²SCAN+rVV10, by our DFT code, of the elements, the host and any competing phases, each relaxed within its symmetry and searched for lower magnetic states in small cells. Those phases were picked from lists of known and predicted crystals by earlier calculations and learned potentials' estimates, so one may have been missed. Unmeasured cells that seem to be only the host with a little of the guest weren't counted."], "on HSE06": ["Our DFT code then relaxed the perfect cell and two of the defect's structures in HSE06, on the same lattice but without dispersion forces. The perfect cell's atoms hardly moved. The valence-band top is the perfect cell's highest level, moved by HSE06's step from its k-point to the true top, and the gap of 0.8 eV is HSE06's by our DFT code.", "At each structure's end our DFT code searched for a lower electronic state, with the net spin free. The atoms were held in that search, so it can miss a state that is lower only once they have moved. For the states that count it found none more than 0.03 eV lower.", "With r²SCAN+rVV10, VASP also relaxed the states that are stable or nearly so in a larger supercell, of 128 atoms whose images lie 16.8 Å apart, and corrected them likewise. That changed their energies by 0.00 eV at +1. In that cell they and the perfect crystal were last relaxed with four k-points in place of one, which by itself changed their energies by up to 0.01 eV. HSE06 wasn't run in that cell, and its energies at those charges are given the same changes. Any other charge takes the change of the nearest one that was repeated.", "As the Fermi level rises through the gap, the defect's charge goes from +1 to 0. (+1/0) is shallow: no deeper state of its electron was found, and a hydrogen-like model with a calculated band mass of 0.19 free-electron masses binds it by under 0.01 eV. No negative state was found to be stable in the gap.", "Counting from the valence-band top, the study from r²SCAN+rVV10's energies, in the same gap, has (+1/0) shallow, under 0.01 eV from the conduction-band bottom by a hydrogen-like model.", "At a charge of +1, it has 4 S at 2.40 to 2.46 Å and 4 Pb at 2.82 to 2.85 Å.", "In HSE06 some of the charge is in a band at a charge of 0, so that state is left out.", "The defect's own relaxation in HSE06 gained 0.01 eV at +1.", "Where Cu has a partly filled d or f shell, its levels are less sure, since its starting structures and spins come from semilocal functionals, and a hybrid too can misplace such a shell.", "These further numbers aren't settled. A state at a charge of 0 isn't counted, since some of the charge is in a band. If it is counted, then by HSE06's own states, at +1 and 0, (+1/0) lies 0.16 eV inside the conduction band. The energy of so spread an electron depends on the cell. At its one k-point, the perfect crystal's lowest empty level lies 0.35 eV above the conduction-band bottom, and the electron gains up to 0.09 eV by exchange with itself.", "A shallow level's depth isn't the hybrid's own, since the model takes the mass and permittivity that the study in r²SCAN used."], "on DD-RSH-CAM": ["Our DFT code then relaxed the perfect cell and two of the defect's structures in DD-RSH-CAM, on the same lattice but without dispersion forces. The perfect cell's atoms hardly moved. The valence-band top is the perfect cell's highest level, moved by DD-RSH-CAM's step from its k-point to the true top, and the gap of 0.6 eV is DD-RSH-CAM's by our DFT code. DD-RSH-CAM's share of exact exchange falls from 100% at short range to 7% at long range, which is the inverse of the crystal's electronic permittivity, and is half way between at 0.4 Å.", "At each structure's end our DFT code searched for a lower electronic state, with the net spin free. The atoms were held in that search, so it can miss a state that is lower only once they have moved. For the states that count it found none more than 0.03 eV lower.", "With r²SCAN+rVV10, VASP also relaxed the states that are stable or nearly so in a larger supercell, of 128 atoms whose images lie 16.8 Å apart, and corrected them likewise. That changed their energies by 0.00 eV at +1. In that cell they and the perfect crystal were last relaxed with four k-points in place of one, which by itself changed their energies by up to 0.01 eV. DD-RSH-CAM wasn't run in that cell, and its energies at those charges are given the same changes. Any other charge takes the change of the nearest one that was repeated.", "As the Fermi level rises through the gap, the defect's charge goes from +1 to 0. (+1/0) is shallow: no deeper state of its electron was found, and a hydrogen-like model with a calculated band mass of 0.19 free-electron masses binds it by under 0.01 eV. No negative state was found to be stable in the gap.", "Counting from the valence-band top, the study from r²SCAN+rVV10's energies, in HSE06's gap of 0.8 eV, has (+1/0) shallow, under 0.01 eV from the conduction-band bottom by a hydrogen-like model.", "At a charge of +1, it has 4 S at 2.44 to 2.50 Å and 4 Pb at 2.84 Å.", "In DD-RSH-CAM some of the charge is in a band at a charge of 0, so that state is left out.", "The defect's own relaxation in DD-RSH-CAM gained 0.03 eV at +1.", "Where Cu has a partly filled d or f shell, its levels are less sure, since its starting structures and spins come from semilocal functionals, and a hybrid too can misplace such a shell.", "These further numbers aren't settled. A state at a charge of 0 isn't counted, since some of the charge is in a band. If it is counted, then by DD-RSH-CAM's own states, at +1 and 0, (+1/0) lies 0.15 eV inside the conduction band. The energy of so spread an electron depends on the cell. At its one k-point, the perfect crystal's lowest empty level lies 0.37 eV above the conduction-band bottom, and the electron gains up to 0.12 eV by exchange with itself.", "A shallow level's depth isn't the hybrid's own, since the model takes the mass and permittivity that the study in r²SCAN used."]}, "run_times": ["HSE06 single point, with a search for lower states, in our DFT code (54 atoms): 403 s on 8 vCPUs (Intel Xeon).", "HSE06 relaxation, with a search for lower states, in our DFT code, 3 runs (54 to 55 atoms): 96 to 1,474 s each on 8 vCPUs (Intel Xeon).", "HSE06 band edges of the host in our DFT code (2 atoms): 17 s on 16 vCPUs (AMD EPYC).", "DD-RSH-CAM single point, with a search for lower states, in our DFT code (54 atoms): 337 s on 8 vCPUs (Intel Xeon).", "DD-RSH-CAM relaxation, with a search for lower states, in our DFT code, 3 runs (54 to 55 atoms): 187 to 2,045 s each on 8 vCPUs (AMD EPYC, Intel Xeon).", "DD-RSH-CAM band edges of the host in our DFT code (2 atoms): 12 s on 16 vCPUs (Intel Xeon).", "HSE06 single point of a reference in our DFT code (1 atoms): 14 s on 8 vCPUs (AMD EPYC).", "r²SCAN+rVV10 single point, with a search for lower states, in our DFT code, 2 runs (54 to 55 atoms): 48 to 119 s each on 8 vCPUs (AMD EPYC, Intel Xeon).", "r²SCAN+rVV10 single point of a reference in our DFT code (1 atoms): 3 s on 8 vCPUs (AMD EPYC)."]}